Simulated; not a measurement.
{"formula": "PdAuBi", "space_group": "I4mm", "property": "relaxed structure and formation energy", "method": {"name": "r²SCAN", "program": "dft", "known_error": "On compounds other than oxides and halides in our tests, it missed measured formation enthalpies by 0.06 eV per atom and volumes by 1.6% on average. Its competing phases and elements may have used any of our builds. Put on one zero, their energies agreed within 0.13 meV per atom in nine of ten, but about one magnetic run in fifty ended in another state."}, "notes": ["A learned potential took the relaxation's first steps, and DFT finished it. No distortion of lower symmetry was looked for, except any that an order of spins or orbitals brings, so the crystal may be unstable against one.", "The values with spin–orbit coupling rest on a further run, with no atom moved. All the others leave it out. In our tests on four compounds of Pb, formation energies lay 0.12 eV per atom below measured enthalpies on average without the coupling, and 0.03 below with it.", "The hull is built from a list of measured and predicted phases of these elements, in the same method. Most of those were relaxed by a learned potential and then loosely by DFT, which in a few left the potential's cell as it was.", "In our tests the cohesive energies of 22 transition metals missed by 0.4 eV per atom on average, and a compound carries its elements' errors in proportion.", "Without spin–orbit coupling, which lowers free atoms of Tl, Pb, Bi and Po, the cohesive energy is too high.", "The states at the Fermi level are averaged over about 0.1 eV.", "The formation energy is relative to fcc Pd (ferromagnetic in r²SCAN, unlike the real metal; the moments lower that metal by about 10 meV per Pd atom), fcc Au and rhombohedral Bi."], "values": {"formation_energy_eV_per_atom": -0.088, "energy_above_hull_meV_per_atom": 111, "cohesive_energy_eV_per_atom": 3.36, "band_gap_eV": 0.0, "states_at_fermi_level_per_eV_per_atom": 0.36, "unenhanced_sommerfeld_coefficient_mJ_per_K2_per_mol_of_atoms": 0.86, "density_g_per_cm3": 14.12, "volume_Å3_per_atom": 20.09, "magnetic_order": "none", "formation_energy_with_spin_orbit_eV_per_atom": -0.021, "band_gap_with_spin_orbit_eV": 0.0, "states_at_fermi_level_with_spin_orbit_per_eV_per_atom": 0.36, "dimensions_of_bonding": 3, "is_polar": true, "nearest_neighbours_Å": {"Au–Bi": 2.84, "Pd–Au": 2.96}, "neighbours": {"Pd": "5 Au (1 at 2.96 and 4 at 2.99 Å) and 5 Bi (4 at 2.97 and 1 at 2.99 Å)", "Au": "5 Bi (1 at 2.84 and 4 at 3.05 Å) and 5 Pd (1 at 2.96 and 4 at 2.99 Å)", "Bi": "5 Au (1 at 2.84 and 4 at 3.05 Å) and 5 Pd (4 at 2.97 and 1 at 2.99 Å)"}, "shortest_distances_of_other_pairs_Å": {"Pd–Pd": 3.7, "Au–Au": 3.7, "Bi–Bi": 3.7}, "lowest_mixture_of_other_formulas": [{"formula": "PdBi", "space_group": "P6_3/mmc", "share_of_atoms": 0.667, "formation_energy_eV_per_atom": -0.298, "structure_is_from": "the Materials Project"}, {"formula": "Au", "share_of_atoms": 0.333}], "energy_above_that_mixture_meV_per_atom": 111}, "structure": {"cell": {"a": 3.703, "c": 8.791}, "sites": [["Pd", "2a", 0, 0, 0], ["Au", "2a", 0, 0, 0.3366], ["Bi", "2a", 0, 0, 0.6594]], "relaxed_in": "r²SCAN", "before_relaxation": {"source": "a calculated one from the Alexandria database", "space_group": "I4mm", "cell": {"a": 3.71, "c": 8.966}, "sites": [["Pd", "2a", 0, 0, 0], ["Au", "2a", 0, 0, 0.3371], ["Bi", "2a", 0, 0, 0.66]]}}, "notes_on_the_results": {"notes": ["Another structure of this formula, one from Alexandria in space group Cmcm, lies 60 meV per atom below the crystal. That structure has a formation energy of −0.148 eV per atom and 20.5 Å³ per atom, and is listed with 6 atoms in its primitive cell. On its own mesh of k-points, that structure's gap is zero in r²SCAN.", "No lower state came from starting with parallel spins."]}, "run_times": {"relaxation_and_ground_state": ["The learned potential PET-MAD, first guess at the structure, which DFT may not use (3 atoms): 12 s on 4 vCPUs (AMD EPYC).", "r²SCAN single point, 4 runs (3 atoms): from 7 s (147 k-points, spin-polarised) to 11 s (512 k-points, spin-polarised, light settings) on 4 vCPUs (Intel Xeon), summing to 35 s.", "r²SCAN relaxation (3 atoms, 800 k-points, 8 steps): 20 s on 4 vCPUs (Intel Xeon).", "r²SCAN relaxation (3 atoms, 3,888 k-points, 6 steps): 7 s on 16 vCPUs (AMD EPYC).", "r²SCAN single point with band energies (3 atoms, 864 k-points, bands at 336 k-points): 26 s on 4 vCPUs (Intel Xeon).", "r²SCAN single point with density of states (3 atoms, 3,087 k-points): 31 s on 4 vCPUs (Intel Xeon).", "r²SCAN+SOC single point with density of states (3 atoms, 3,087 k-points): 48 s on 16 vCPUs (Intel Xeon).", "Together these used 23 vCPU-minutes."]}}